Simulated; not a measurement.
{"formula": "LuMg2MnH8", "space_group": "P-3m1", "property": "band gap", "method": {"name": "HSE06, without phonons or spin–orbit coupling, but for the values that name the coupling", "program": "dft", "known_error": "In our tests on eight compounds of Cr, Fe, Co or Ni without moments, HSE06's gap was always wider than the measured one, by 0.5 to 2.3 eV, about as much as it lay above plain r²SCAN's."}, "values": {"band_gap_eV": 2.47, "gap_type": "indirect", "valence_top_at": "L", "conduction_bottom_at": "A", "least_direct_gap_eV": 3.01, "least_direct_gap_at": "A", "band_gap_with_spin_orbit_eV": 2.39}, "structure": {"cell": {"a": 4.459, "c": 5.712}, "sites": [["Lu", "1a", 0, 0, 0], ["Mg", "2d", "1/3", "2/3", 0.3755], ["Mn", "1b", 0, 0, 0.5], ["H", "2d", "1/3", "2/3", 0.0362], ["H", "6i", 0.1648, 0.8352, 0.6724]], "relaxed_in": "r²SCAN", "starting_structure": "a calculated one from the Alexandria database"}, "ground_state": {"method": "r²SCAN", "program": "dft", "energy_above_hull_meV_per_atom": 37, "band_gap_eV": 1.49, "magnetic_order": "none"}, "notes_on_the_results": {"notes": ["The gap with spin–orbit coupling is HSE06's, less the 0.08 eV that the coupling takes from the gap in r²SCAN on this structure."]}, "run_times": {"this_property": ["HSE06 single point with band energies (12 atoms, 144 k-points, bands at 2 k-points): 16 s on 16 vCPUs (Intel Xeon).", "r²SCAN+SOC single point with band energies (12 atoms, 100 k-points, with a search for the band edges over many further k-points): 5 s on 16 vCPUs (Intel Xeon).", "Together these used 5.6 vCPU-minutes.", "Of these, the runs added for a study of the band edges with spin–orbit coupling (methods run: r²SCAN+SOC) used 80 vCPU-seconds.", "A calculation may also rest on runs that weren't added for it."]}}